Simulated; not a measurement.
{"formula": "AlPSe", "space_group": "C2/m", "property": "refractive index and optical absorption", "method": {"name": "r²SCAN+rVV10 by independent particles, moved to HSE06's gap, without excitons, local fields, phonons or spin–orbit coupling", "program": "dft", "known_error": "In our tests on 54 crystals with direct gaps over 1.2 eV, it missed the refractive index measured below the gap by 3% on average, while Abbe numbers were about a quarter too high, and absorption near the edge was often only half the measured."}, "notes": ["Local fields would lower the index and the absorption most for light polarised perpendicular to its layers. In our tests on four layered semiconductors, that index less the one within the layers was 0.2 to 0.6 too high, so a large birefringence may be half the real one, and a small one many times too small or of the wrong sign.", "The onsets share the error of HSE06's gap. In our tests on 150 semiconductors to which it gave 1 to 4 eV, HSE06 missed the measured gap by 0.3 eV on average, and was up to about 1 eV too narrow in ionic ones.", "Coordinates of k are in the reciprocal axes of the conventional cell."], "caution": "Some of these results are doubtful; see the notes after them.", "structure": {"cell": {"a": 12.816, "b": 3.6, "c": 6.91, "beta": 116.73}, "sites": [["Al", "4i", 0.1963, 0, 0.1158], ["P", "4i", 0.1844, 0, 0.442], ["Se", "4i", 0.3935, 0, 0.1376]], "relaxed_in": "r²SCAN+rVV10", "starting_structure": "a calculated one from the Alexandria database"}, "values": {"refractive_index_at_long_wavelengths": 2.55, "electronic_permittivity": 6.51, "refractive_index_at_589_nm": 2.7, "refractive_index_at_589_nm_by_polarisation": {"at 5° from a": 2.52, "nearly perpendicular to the ab plane": 2.68, "along b": 2.9}, "birefringence_at_long_wavelengths": 0.284, "birefringence_at_589_nm": 0.377, "abbe_number": null, "onset_of_direct_absorption_at_1_per_μm_eV": 2.03, "onset_above_band_gap_eV": 0.67, "onset_of_direct_absorption_at_10_per_μm_eV": 3.85, "direct_absorption_at_589_nm_per_μm": 1.2, "efficiency_of_an_ideal_solar_cell_0.5_μm_thick_by_direct_absorption_percent": 16.7}, "ground_state": {"method": "r²SCAN+rVV10", "program": "dft", "energy_above_hull_meV_per_atom": 131, "magnetic_order": "none"}, "notes_on_the_results": {"notes": ["Every transition is moved up by 0.56 eV, which makes the least direct gap 1.46 eV, as in HSE06. The band gap in HSE06 is 1.37 eV, and without phonons nothing is absorbed between the two.", "The transition across r²SCAN+rVV10's least direct gap, at a point near k = (0.5, 0, −0.03), is weak: its Kane energy 2|p|²/m is 0.11 eV, as a mean over polarisations. The first transition at that point whose mean Kane energy is 1 eV or more lies 2.46 eV higher.", "Direct absorption that is under 1 per μm, but can still matter in a thick piece, begins at the least direct gap of 1.46 eV.", "Some polarisation reaches 1 per μm at 1.52 eV, and at 3.09 eV all of them do, a spread of 1.57 eV. The first polarisation lies at 5° from a and the last at 22° from c, 46° apart. In between, the strongest absorption falls back to 1.4 per μm, at 2.39 eV.", "Up to 8 eV, the mean ε₂, smoothed by 0.1 eV, has a peak of 14 at 6.1 eV.", "Light of 589 nm lies above the direct gap, so the index there is the real part of a complex one, which we haven't tested and which can change fast with the wavelength. The mean index rises by 0.1144 from 656 to 486 nm, for an Abbe number of 14.9, which doesn't count, since the crystal absorbs at or near those wavelengths.", "Sunlight (AM1.5G) offers 34.1 mA/cm² above the band gap of 1.37 eV, of which a film 500 nm thick on a mirror, with no reflection at its front, absorbs 17.3 by direct transitions. With only the radiative loss of a perfect absorber with that gap, a film's efficiency would be 16.7%.", "The remaining notes are on the crystal's structure and ground state.", "At its size, the gap in r²SCAN+rVV10 is typically 20 to 40% too narrow, by our tests, and can be under half the real one."]}, "run_times": {"this_property": ["HSE06 single point with band energies (6 atoms, 108 k-points, bands at 5 k-points): 12 s on 16 vCPUs (AMD EPYC).", "r²SCAN+rVV10 single point with independent-particle optics (6 atoms, 225 k-points, 51 bands, k·p interpolation between the k-points): 38 s on 4 vCPUs (AMD EPYC).", "r²SCAN+rVV10 single point with independent-particle optics (6 atoms, 225 k-points, 1 k-point for the optics, 10 empty bands): 18 s on 4 vCPUs (AMD EPYC).", "Together these used 6.9 vCPU-minutes."]}}